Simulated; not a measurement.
{"fragment": "H", "formula": "H", "covered_by": "CH*, 6 in the cell, or 4.8 a nm²", "face": "tetragonal WSi₂(112)", "about": "Part of a network of reactions for the thermal atomic layer deposition of WSi2 on itself. The slab was cut from the crystal at rev-vdW-DF2's lattice (a = 3.226, c = 7.858 Å), and is 8.4 Å thick, with its lowest 57% of atoms held and Si outermost. In rev-vdW-DF2 it had the lowest surface energy of 19 endings of 9 low-index faces that aren't polar, each in its smallest cell, at chemical potentials midway between those of the film's equilibria with its two neighbouring solids. In rev-vdW-DF2's tests of this slab with Cl, CO and an adatom, a finer k-mesh than the energies' moved an energy of adsorption by up to 0.005 eV (0.3%), a wider cell (where the site was the same) by 0.04 eV (2.4%), and more held layers by 0.09 eV (5.5%), where the percentages are of those energies' mean size. Its outer atoms shift off their symmetric places, in patterns that lie within 0.02 eV a cell of one another. The film is taken to be this form of the crystal, though it may grow in another, or be amorphous.", "method": "Plane-wave PAW DFT in our DFT code. rev-vdW-DF2 made the structures and vibrations, from starts that learned potentials proposed, and r²SCAN+rVV10, optB88-vdW and RPBE are single points on those structures. optB88-vdW is close kin to rev-vdW-DF2, so their agreement shows little. RPBE has no dispersion, so it binds large fragments too weakly, to the slab and to each other. A star marks what is adsorbed. Energies are electronic, with no zero-point energy unless they say so. PET-MAD ran with D3 dispersion. The slab is W24Si60, with its lowest 48 atoms held, in a cell of 1.24 nm² by 22.5 Å, with a dipole correction. Its k-mesh is 2×2 shifted for structures and 3×3 for energies, which are extrapolated from a Gaussian smearing of 0.2 eV. Each energy had a search for lower electronic states. rev-vdW-DF2's also tested for a magnet, and the other methods have spin only where it found one. In a bond or a structure the slab's atoms are marked (s) and the layer's (l), and z is from the slab's highest atom under the layer alone. Atoms count as bonded within 1.22 times the sum of their covalent radii plus 0.1 Å, and hollows of different stacking aren't told apart. Wavenumbers are with the slab held still, so by the reduced mass the stretch of a bond to one of its atoms is too low, by up to about half where that atom is much the lighter. The layer is held still too, so the stretch of a heavy atom's bond to one of its light atoms can be several times too low. The layer's copies are spectators, and whatever the equation names is added to them. Every structure has that same count, which stay whole on the slab but are arranged anew, and its energy is taken against the layer alone, as its own search arranged it, which needn't be the lowest way. What is added can squeeze the spectators into the rest of a small cell, which can cost more than on a wide face at this coverage. Only a metal atom that is added, bare or in a complex, may bond to spectators, and not if one of its ligands is their like. Any other bond to one counts as another species, and so as another step. Whether such a layer would form, or last at a process's temperature, isn't tested here.", "the_layer_alone_in_rev-vdW-DF2": {"copies_by_their_bonds": {"C to 2 Si and 1 W": 4, "C to 3 Si": 2}, "it_rebuilds_the_face": "It moves atoms of the slab by up to about 1.0 Å."}, "known_errors": ["Against 9 binding energies of H, O and small molecules on Ru, Rh and Ir, derived from measurements, the mean absolute error was 0.33 eV (29% of the mean size) in rev-vdW-DF2, 0.49 (43%) in r²SCAN+rVV10, 0.33 (29%) in optB88-vdW and 0.29 (25%) in RPBE. In rev-vdW-DF2, all of them were too strong. RPBE's error is mostly that of NH₃ and two alkanes, which it binds too weakly or not at all. In rev-vdW-DF2, 7 differences between them of over 0.2 eV (0.61 on average) were 25% off, and 100% had the right sign. So rev-vdW-DF2 missed our pass mark (0.2 eV and 25%, with differences under 50% off and 85% right in sign). Trends between faces are barely tested. No measured case had a halogen, a precursor or a large ligand, or was on Mo or a compound.", "That check is of clean faces. Among spectators only two values were checked, water's binding among O on Ru and CO's barrier to burning among O on Rh (with 0.44 of a layer, against the measured 0.5), and the mean absolute error was 0.18 eV (20% of the mean size) in rev-vdW-DF2, 0.33 (37%) in r²SCAN+rVV10, 0.18 (21%) in optB88-vdW and 0.27 (30%) in RPBE. These are too few for a pass.", "A lower arrangement may exist. A fragment that is no step's reactant has seldom had such a start.", "Of 161 random states and tops on covered faces, a search twice as long from another seed found one lower by over 0.1 eV for 29 (18%), by 1.12 eV at most, and only a higher one for 25. It found one for 1 of the 2 that had none.", "In 14 random cases with no spin in the narrower cells, VASP's r²SCAN+rVV10 gave the saddles' heights over their two ends within 0.008 eV of this program's on average (1.0% of their mean size), and 0.04 eV at worst."], "search": "The learned potential PET-MAD relaxed 124 starts, and then 64 changes to the lowest. Some were set aside, as a spectator broke up (2 starts); it bonded to a spectator (1 start). Another learned potential relaxed the lowest again. DFT relaxed 3 of the proposed structures.", "reaction": "0.5 H2(g) → H*", "its_energy_eV": {"covered": {"rev-vdW-DF2": -0.71, "r²SCAN+rVV10": -0.81, "optB88-vdW": -0.71, "RPBE": -0.62, "range": "0.19 eV, 27% of their mean size (0.10 eV without RPBE)", "signs": "agree"}, "clean": {"rev-vdW-DF2": -0.57, "r²SCAN+rVV10": -0.68, "optB88-vdW": -0.58, "RPBE": -0.52}}, "rise_from_the_clean_face_eV": {"rev-vdW-DF2": -0.14, "r²SCAN+rVV10": -0.12, "optB88-vdW": -0.13, "RPBE": -0.09, "range": "0.05 eV, 42% of their mean size (0.02 eV without RPBE)", "signs": "agree"}, "in_rev-vdW-DF2": {"bonded": "H to 1 Si", "bonded_on_the_clean_face": "H to 1 Si", "bonds_to_the_slab_Å": {"H1–Si(s)": [1.51]}, "bader_charge_e": -0.64, "work_function_eV": {"the_layer_alone": 4.04, "with_it": 4.06}, "wavenumbers_cm-1": "484 632 1986", "to_the_nearest_spectators_Å": ["H1–H(l) 3.00", "H1–C(l) 4.08", "H1–H(l) 4.92"], "structure_Å": "H1 0.00 0.00 1.27; Si(s) 0.04 0.08 -0.24; H(l) 1.44 2.63 1.23; C(l) 1.77 -3.52 0.23; H(l) 4.87 -0.68 1.19"}, "notes_on_the_results": {"doubts": ["H*, with the layer, moves an atom of the slab by about 1.1 Å, so it doesn't simply lie on the face as that was cut."]}, "run_times": ["a search for a fragment's layers with the learned potential PET-MAD (120 atoms): 2,412 s on 16 vCPUs (AMD EPYC).", "anneals by molecular dynamics, and relaxations with a learned potential, and not DFT (96 atoms): 103 s on one shared H100.", "relaxations with a learned potential, and not DFT, 2 runs (96 to 97 atoms): 2 s each on one shared H100.", "rev-vdW-DF2 relaxation of a slab in our DFT code, 8 runs (96 to 97 atoms): 44 to 100 s each on 16 vCPUs (AMD EPYC, Intel Xeon).", "rev-vdW-DF2 single point on a slab in our DFT code, with a search for lower electronic states, 4 runs (96 to 97 atoms): 34 to 388 s each on 16 vCPUs (AMD EPYC, Intel Xeon).", "a search for a fragment's poses with the learned potential PET-MAD (85 atoms): 98 s on 16 vCPUs (AMD EPYC).", "a search for a fragment's poses among spectators with the learned potential PET-MAD (97 atoms): 415 s on 16 vCPUs (Intel Xeon).", "r²SCAN+rVV10 single point on a slab in our DFT code, with a search for lower electronic states, 2 runs (96 to 97 atoms): 136 to 184 s each on 16 vCPUs (AMD EPYC, Intel Xeon).", "optB88-vdW single point on a slab in our DFT code, with a search for lower electronic states, 2 runs (96 to 97 atoms): 32 to 48 s each on 16 vCPUs (AMD EPYC).", "RPBE single point on a slab in our DFT code, with a search for lower electronic states, 2 runs (96 to 97 atoms): 56 to 110 s each on 16 vCPUs (Intel Xeon).", "rev-vdW-DF2 force constants of an adsorbate by finite differences in our DFT code (97 atoms): 61 s on 16 vCPUs (AMD EPYC)."]}